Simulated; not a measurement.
{"formula": "TiFeNiGa", "space_group": "F-43m", "property": "magnetic moments under pressure", "method": {"name": "r²SCAN, from cells of slightly less and more volume with the shape and atoms relaxed, at 0 K", "program": "dft", "known_error": "In our tests of r²SCAN on three strongly magnetic metals, the net moment's fall with pressure was within 12% of the measured one in two of them, but three times too small in YFe₂, and in 29 crystals whose d ln m/d ln V was 1 or more, another meta-GGA found no magnetic order in half, and typically differed by a factor of two in the rest."}, "notes": ["The remaining notes are on the crystal's structure and ground state.", "r²SCAN puts the magnetic metals Cr, Fe and Co too low in energy beside many of their compounds, so one that has been made can seem unstable, most of all where that element is among its competing phases.", "r²SCAN can give a metal moments that are too large, or that the real one lacks, and can choose the wrong order."], "structure": {"cell": {"a": 5.849}, "sites": [["Ti", "4a", 0, 0, 0], ["Fe", "4c", 0.25, 0.25, 0.25], ["Ni", "4d", 0.75, 0.75, 0.75], ["Ga", "4b", 0.5, 0.5, 0.5]], "relaxed_in": "r²SCAN", "starting_structure": "a calculated one from the Open Quantum Materials Database"}, "values": {"log_moment_slope_with_log_volume": 2.21, "hydrostatic_bulk_modulus_GPa": 167}, "ground_state": {"method": "r²SCAN", "program": "dft", "energy_above_hull_meV_per_atom": 30, "magnetic_order": "antiferromagnetic"}, "notes_on_the_results": {"notes": ["With 2% less and more volume (steps of 0.02 in ln V), and the shape and atoms relaxed, in the same magnetic order, the pressure changes by +3.50 and −3.18 GPa, which is a bulk modulus of 167 GPa.", "The integral of the spin density's size, which is 0.59 μB per atom, changes by −4.33% when squeezed and by +4.49% when stretched, so d ln m/d ln V is 2.21."]}, "run_times": {"this_property": ["r²SCAN relaxation in a fixed cell, 5 runs (8 atoms, 864 k-points, spin-polarised, 1 step): 13 to 24 s each on 16 vCPUs (AMD EPYC), summing to 82 s."]}}